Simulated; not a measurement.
{"formula": "Cu2Au2Zn3", "space_group": "R-3m", "property": "orbital make-up of the electronic states", "method": {"name": "r²SCAN, with Löwdin's projections of the states", "program": "our DFT code", "known_error": "In our tests on 61 crystals, our DFT code and VASP agreed within 0.05 eV on a centre and 1 point on a share nine times in ten, but another choice of orbitals often changes a share by 10 to 60% of itself, and typically moves a centre by 0.1 eV, or by 0.3 for an early metal's d and 0.7 for a metal's p."}, "notes": ["Our DFT code projects the states on free atoms' orbitals, made orthogonal by Löwdin's method, and our own script averages over energy, so counts and shares are approximate.", "A shell's centre is the mean energy of the middle 80% of its filled states, over all its element's atoms, and its marks are the means around their 10% and 90% points. Its count includes its share of the bonds, so a formally empty shell has one too.", "In our tests against measurement (in arXiv:1505.05245 and arXiv:2007.11150), r²SCAN put the d states of Zn and Cd 1.6 to 3.2 eV too high.", "Energies are from the Fermi level, and states are counted down to −12 eV, or −17 for Zn 3d. A shell may have gaps between its marks, so its centre is a mean and needn't be a level. Weight in a distant band can pull a mark far out, and the centre too.", "Densities of states are of both spins, and are converged to about 5%, except beside narrow peaks and in dips. Those at the Fermi level are averaged over about 0.1 eV, so beside a steep edge they take in its tail.", "These states are calculated without spin–orbit coupling, which would split Au 5d."], "caution": "Some of these results are doubtful; see the notes after them.", "values": {"filled_shells": {"Cu 3d": {"electrons_per_atom": 9.8, "centre_eV": -2.84, "lower_mark_eV": -4.3, "upper_mark_eV": -2.1}, "Au 5d": {"electrons_per_atom": 9.8, "centre_eV": -5.25, "lower_mark_eV": -7.0, "upper_mark_eV": -3.3}, "Zn 3d": {"electrons_per_atom": 10.0, "centre_eV": -7.93, "lower_mark_eV": -8.4, "upper_mark_eV": -7.0}}, "states_at_the_fermi_level_per_eV_per_atom": 0.25, "mean_states_per_eV_per_atom_in_ranges_from_the_fermi_level": {"−1.5 to 0 eV": 0.3, "−0.3 to 0 eV": 0.26, "0 to 0.3 eV": 0.24, "0 to 1.5 eV": 0.22}, "shares_at_the_fermi_level_percent": {"Cu 3d": 10, "Au 5d": 7, "Zn 3d": 1, "the rest": 82}, "states_at_the_fermi_level_per_eV_per_atom_of_its_element": {"Cu 3d": 0.084, "Au 5d": 0.064, "Zn 3d": 0.005}}, "structure": {"cell": {"a": 4.343, "c": 18.403}, "sites": [["Cu", "6c", 0, 0, 0.1411], ["Au", "6c", 0, 0, 0.4227], ["Zn", "3a", 0, 0, 0], ["Zn", "6c", 0, 0, 0.2773]], "relaxed_in": "r²SCAN", "starting_structure": "a calculated one from the Alexandria database"}, "ground_state": {"method": "r²SCAN", "program": "our DFT code", "energy_above_hull_meV_per_atom": 71, "magnetic_order": "none"}, "notes_on_the_results": {"notes": ["Within 1.5 eV of the Fermi level the density of states, per eV and atom and averaged over about 0.1 eV, is highest (0.38) at the lower end of that range. Within 1.5 eV of the Fermi level it is lowest (0.19) at +1.30 eV.", "The rest of the states lies in shells that aren't named, such as most elements' outer s, or in no orbital, as between the atoms. At the Fermi level it is so large that the named shells are a poor description. Most metals' empty p shells aren't projected on, so their neighbours' counts and shares take in part of that weight."]}, "run_times": {"this_property": ["Our DFT code, r²SCAN single point with density of states (7 atoms, 10×10×10 k-mesh, 18×18×18 k-mesh for the density of states): 14 s on 16 vCPUs (AMD EPYC)."]}}